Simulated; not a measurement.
{"formula": "Ba2TbSbO6", "space_group": "Fm-3m", "property": "orbital make-up of the electronic states", "method": {"name": "r²SCAN, with Löwdin's projections of the states", "program": "our DFT code", "known_error": "In our tests on 61 crystals, our DFT code and VASP agreed within 0.05 eV on a centre and 1 point on a share nine times in ten, but another choice of orbitals often changes a share by 10 to 60% of itself, and typically moves a centre by 0.1 eV, or by 0.3 for an early metal's d and 0.7 for a metal's p."}, "notes": ["Our DFT code projects the states on free atoms' orbitals, made orthogonal by Löwdin's method, and our own script averages over energy, so counts and shares are approximate.", "A shell's centre is the mean energy of the middle 80% of its filled states, over all its element's atoms, and its marks are the means around their 10% and 90% points. Its count includes its share of the bonds, so a formally empty shell has one too.", "What a shell has below the lowest energy that is counted, as in the 2s bands of N, O and F, is left out, so its count can be short.", "Energies are from the valence-band top, and states are counted down to −12 eV, or −17 for Ba 5p and Sb 5s. A shell may have gaps between its marks, so its centre is a mean and needn't be a level. Weight in a distant band can pull a mark far out, and the centre too.", "The shares of the highest filled and the lowest empty state are means over any states that are degenerate with them. Those within 0.3 eV can differ, since a flatter band nearby can outweigh that state.", "The empty d shell of Ba is projected on for the shares, and not for the counts.", "The d shells of Ba and Tb are wide enough to take in part of the neighbours' states, so their weight in the filled states can be too high.", "These states are calculated without spin–orbit coupling, which would split Ba 5p and Sb 5p.", "The remaining notes are on the crystal's structure and ground state.", "Tb is calculated as trivalent, with its 4f electrons held in the core, so their moment and levels are left out. Its PAW file is pslibrary's, regenerated with an added f projector that was set by agreement with VASP.", "The gap in r²SCAN is usually too narrow, but the 4f levels that are left out, above all Pr's and Tb's, can really lie inside a wide gap, and make the real one narrower still.", "The ground state's values with spin–orbit coupling are our DFT code's without it, plus the changes that VASP finds in r²SCAN, since our DFT code can't add it with our PAW files that hold 4f electrons in the core."], "caution": "Some of these results are doubtful; see the notes after them.", "values": {"filled_shells": {"Ba 5p": {"electrons_per_atom": 5.9, "centre_eV": -10.7, "lower_mark_eV": -10.9, "upper_mark_eV": -10.2}, "Tb 5d": {"electrons_per_atom": 1.4, "centre_eV": -2.46, "lower_mark_eV": -6.8, "upper_mark_eV": -1.2}, "Sb 5s": {"electrons_per_atom": 0.7, "centre_eV": -7.19, "lower_mark_eV": -7.4, "upper_mark_eV": -7.0}, "Sb 5p": {"electrons_per_atom": 1.1, "centre_eV": -3.98, "lower_mark_eV": -4.4, "upper_mark_eV": -3.3}, "O 2p": {"electrons_per_atom": 5.1, "centre_eV": -1.64, "lower_mark_eV": -4.3, "upper_mark_eV": -0.4}}, "shares_within_0.3_eV_of_the_valence_band_top_percent": {"O 2p": 97, "Ba 5d": 2, "the rest": 1}, "shares_within_0.3_eV_of_the_conduction_band_bottom_percent": {"Sb 5s": 26, "O 2p": 23, "Tb 5d": 3, "the rest": 47}, "shares_of_the_highest_filled_state_percent": {"O 2p": 99, "the rest": 1}, "shares_of_the_lowest_empty_state_percent": {"Sb 5s": 23, "O 2p": 19, "the rest": 58}}, "structure": {"cell": {"a": 8.458}, "sites": [["Ba", "8c", 0.25, 0.25, 0.25], ["Tb", "4a", 0, 0, 0], ["Sb", "4b", 0.5, 0.5, 0.5], ["O", "24e", 0.2646, 0, 0]], "relaxed_in": "r²SCAN", "starting_structure": "a measured one from the Crystallography Open Database"}, "ground_state": {"method": "r²SCAN", "program": "our DFT code", "energy_above_hull_meV_per_atom": 0, "magnetic_order_without_4f_moments": "none"}, "notes_on_the_results": {"notes": ["The highest energy at which Ba 5p holds most of the states is −10.47 eV, and the next band begins 2.85 eV above that.", "The rest of the states lies in shells that aren't named, such as most elements' outer s, or in no orbital, as between the atoms. At the conduction-band bottom it is so large that the named shells are a poor description. Most metals' empty p shells aren't projected on, so their neighbours' counts and shares take in part of that weight."]}, "run_times": {"this_property": ["Our DFT code, r²SCAN single point with density of states, 2 runs (10 atoms, 5×5×5 k-mesh, 12×12×12 k-mesh for the density of states): 6 to 8 s each on 16 vCPUs (AMD EPYC).", "Of these, the runs added for the analysis of the shells (methods run: r²SCAN) used 96 vCPU-seconds.", "Of these, the runs added for the analysis of the band edges (methods run: r²SCAN) used 2.1 vCPU-minutes.", "A calculation may also rest on runs that weren't added for it."]}}